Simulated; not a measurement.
{"formula": "ScRu2Sn", "space_group": "P4/mmm", "property": "relaxed structure and formation energy", "method": {"name": "r²SCAN", "program": "dft", "known_error": "On alloys and other crystals with few anions or none in our tests, it missed measured formation enthalpies by 0.05 eV per atom and volumes by 1.5% on average. Its competing phases and elements may have used one too. Put on one zero, their energies agreed within 0.13 meV per atom in nine of ten, but about one magnetic run in fifty ended in another state."}, "notes": ["A learned potential took the relaxation's first steps, and DFT finished it. No distortion of lower symmetry was looked for, except any that an order of spins or orbitals brings, so the crystal may be unstable against one.", "The values with spin–orbit coupling rest on a further run, with no atom moved. All the others leave it out.", "The hull is built from a list of measured and predicted phases of these elements, in the same method. Most of those were relaxed by a learned potential and then loosely by DFT, which in a few left the potential's cell as it was.", "In our tests the cohesive energies of 22 transition metals missed by 0.4 eV per atom on average, and a compound carries its elements' errors in proportion.", "The states at the Fermi level are averaged over about 0.1 eV.", "The formation energy is relative to hcp Sc (ferromagnetic in r²SCAN, unlike the real metal; the moments lower that metal by about 40 meV per Sc atom), hcp Ru and grey Sn.", "r²SCAN puts grey tin, the reference for Sn, about 0.1 eV per atom too far below white tin, the metal (against the real difference in Mehl et al., arXiv:2010.07168). So a metal's formation energy can be about 0.1 eV too high for each Sn atom, as our fit to measured intermetallics also finds, with a wide scatter. That changes its energy above the hull only where elemental Sn is a competing phase."], "structure": {"cell": {"a": 4.465, "c": 3.245}, "sites": [["Sc", "1a", 0, 0, 0], ["Ru", "2e", 0, 0.5, 0.5], ["Sn", "1c", 0.5, 0.5, 0]], "relaxed_in": "r²SCAN", "before_relaxation": {"source": "a calculated one from the Open Quantum Materials Database", "space_group": "P4/mmm", "cell": {"a": 4.499, "c": 3.265}, "sites": [["Sc", "1a", 0, 0, 0], ["Ru", "2e", 0, 0.5, 0.5], ["Sn", "1c", 0.5, 0.5, 0]]}}, "values": {"formation_energy_eV_per_atom": -0.541, "energy_above_hull_meV_per_atom": 0, "cohesive_energy_eV_per_atom": 5.51, "band_gap_eV": 0.0, "states_at_fermi_level_per_eV_per_atom": 0.43, "unenhanced_sommerfeld_coefficient_mJ_per_K2_per_mol_of_atoms": 1.01, "density_g_per_cm3": 9.39, "volume_Å3_per_atom": 16.17, "magnetic_order": "none", "formation_energy_with_spin_orbit_eV_per_atom": -0.538, "band_gap_with_spin_orbit_eV": 0.0, "states_at_fermi_level_with_spin_orbit_per_eV_per_atom": 0.43, "dimensions_of_bonding": 3, "is_polar": false, "nearest_neighbours_Å": {"Ru–Sn": 2.76, "Sc–Ru": 2.76}, "neighbours": {"Sc": "8 Ru at 2.76 Å, 4 Sn at 3.16 Å and 2 Sc at 3.24 Å", "Ru": "4 Sc at 2.76 Å, 4 Sn at 2.76 Å and 6 Ru (4 at 3.16 and 2 at 3.24 Å)", "Sn": "8 Ru at 2.76 Å, 4 Sc at 3.16 Å and 2 Sn at 3.24 Å"}, "lowest_mixture_of_other_formulas": [{"formula": "ScRu3Sn2", "space_group": "P-3m1", "share_of_atoms": 0.5, "formation_energy_eV_per_atom": -0.445, "structure_is_by_analogy": true}, {"formula": "Sc2Ru3Sn", "space_group": "P-3m1", "share_of_atoms": 0.5, "formation_energy_eV_per_atom": -0.555, "structure_is_by_analogy": true}], "energy_above_that_mixture_meV_per_atom": -41}, "notes_on_the_results": {"notes": ["Another structure of this formula, one from the Materials Project in space group Fm-3m, lies 6 meV per atom above the crystal.", "No lower state came from starting with parallel spins."]}, "run_times": {"relaxation_and_ground_state": ["The learned potential PET-MAD, first guess at the structure, which DFT may not use (4 atoms): 13 s on 4 vCPUs (AMD EPYC).", "r²SCAN single point, 4 runs (4 atoms): from 6 s (504 k-points, light settings) to 10 s (504 k-points, spin-polarised, light settings) on 4 vCPUs (AMD EPYC), summing to 31 s.", "r²SCAN relaxation (4 atoms, 588 k-points, 5 steps): 12 s on 4 vCPUs (AMD EPYC).", "r²SCAN relaxation (4 atoms, 3,240 k-points, 5 steps): 11 s on 16 vCPUs (AMD EPYC).", "r²SCAN single point with band energies (4 atoms, 686 k-points, bands at 312 k-points): 15 s on 4 vCPUs (AMD EPYC).", "r²SCAN single point with density of states (4 atoms, 2,662 k-points): 14 s on 4 vCPUs (AMD EPYC).", "r²SCAN+SOC single point with density of states (4 atoms, 2,662 k-points): 13 s on 16 vCPUs (AMD EPYC).", "Together these used 12 vCPU-minutes."]}}